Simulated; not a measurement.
{"material": "amorphous SiO₂/largely crystalline HfO₂ with an oxide layer of 75% Ge and 25% Zr", "family": "dipole layers between amorphous silica and largely crystalline hafnia", "design": {"dopant": "Zr", "codopant": "Ge", "share": 75}, "added_cations_1e14_per_cm2": {"Ge": 5.44, "Zr": 1.81}, "method": "Learned potentials made this structure. NEP89 quenched the two films, and PET-MAD relaxed them, and then, with every mass set to 25 u, melted the middle of the stack at 5000 K, held it at 3200 K for 4.5 ps, cooled it to 1400 K in 9 ps and then to 100 K, and relaxed it. r²SCAN at 500 eV (PAW, Γ point, dipole correction) then relaxed it for up to 12 steps, towards 0.12 eV/Å. Atoms tagged 0 stayed where the potentials put them, and those tagged 2 moved as one body. The undoped stacks' and crystalline oxides' values were calculated beforehand in the DFT code, with the same PAW files. A threshold shift is the vacuum step of a blank, which is the same stack with a layer of HfO₂, less this stack's.", "check_against_measurements": "This method missed its check: for six elements, differences between mean shifts were 0.32 V off, where 0.25 was allowed and predicting no change gives 0.44. That supports a large change's direction, and not its size. The other quantities are unchecked. No measured shift was compared for Ge. No measured shift was compared for Zr.", "limits": "There is no silicon channel, gate metal or fixed charge, and the layer was put at the interface by hand. The potentials have no explicit long-range electrostatics. PET-MAD's energies favour large dipoles more than r²SCAN's do, so it probably exaggerates differences between layers. The slab's free faces can set its gap. The melt's height is fixed by an assumed volume for each oxide, which the added thickness mostly repeats.", "note": "This is one small glass. Its step scatters from glass to glass by 0.6 to 1.2 V, depending on the layer, so only the mean of many is a prediction. A state's shares are as the DFT code divides it among the atoms, and another division would give other shares.", "zero_of_the_shifts": "The blank only adds HfO₂ to HfO₂, which should shift nothing, yet its vacuum step lies 0.26 ± 0.05 V from that of the stack with no layer, for an unknown cause. So the zero of these shifts is unsure by about that much, and those from the blank were mostly more negative than the measured ones. This layer's mean shift is negative from the blank and positive from the stack with no layer, so the calculation doesn't show which way it moves a threshold.", "threshold_shift_of_all_cells_V": {"mean": -0.076, "standard_error": 0.07, "cells": 124, "mean_from_the_stack_with_no_layer": 0.179}, "r2SCAN": {"vacuum_step_hafnia_less_silica_eV": -1.821, "slab_gap_eV": 4.117, "highest_filled_state_shares": {"O": 0.96, "Si": 0.0, "Hf": 0.03, "Ge": 0.01, "Zr": 0.0}, "lowest_empty_state_shares": {"O": 0.44, "Si": 0.0, "Hf": 0.55, "Ge": 0.01, "Zr": 0.0}, "threshold_shift_V": 0.301, "largest_force_left_eV_per_angstrom": 0.12, "dopants": {"Ge": {"effective_coordination_number": 4.01, "oxygen_bond_angstrom": 1.765, "share_of_its_oxygens_on_Si": 0.1, "share_of_its_oxygens_on_Hf": 0.76}, "Zr": {"effective_coordination_number": 4.79, "oxygen_bond_angstrom": 2.044, "share_of_its_oxygens_on_Si": 0.2, "share_of_its_oxygens_on_Hf": 0.8}}, "Si_O_Si_bridges": 45, "oxygens_on_one_Si": 6, "O_O_bonds": 0}, "structure_from_the_learned_potentials": {"cell_angstrom": [10.5, 10.5, 29.0], "elements": "O Si O Si O O O Si O O Si Si O O Si Si O Si O Si O O O O O O Si O O Si Si O Si O O O O O O O O O Si O Si Si Si Si O O O O O O O O Si Si O O O O Si Si O O Si O O O O Si O O Hf O Hf O O O O O O O Hf Hf O Hf O O O O O O O O O O O Hf O Hf O O O Hf Hf O Hf O Hf O O O O Hf O O O O O Hf Hf Hf O Hf O Hf O O O O O Hf Hf O Hf Hf Hf O Hf O Hf O O Ge Zr O O Ge O Zr O O O Ge O O O O Ge Ge O O O Ge O O", "tags": "100110101110011100010110001110011100100000011001011110001000101100111110121121111111111222122111222222212111222122212121222111112221211222211122111111111111111111111111", "positions_angstrom": [[6.213, 1.629, 12.424], [8.084, 5.656, 6.481], [2.458, 1.23, 7.677], [0.955, 1.727, 11.729], [4.069, 6.123, 9.8], [4.621, 7.228, 5.386], [2.61, 3.173, 9.657], [8.967, 0.831, 7.065], [3.924, 7.183, 12.161], [5.628, 8.271, 10.426], [3.149, 3.507, 11.14], [7.81, 8.662, 6.682], [7.625, 8.585, 8.315], [8.237, 6.724, 10.394], [3.081, 6.372, 11.072], [6.607, 9.196, 9.497], [8.011, 5.58, 8.109], [2.859, 3.557, 5.648], [8.404, 7.239, 6.154], [8.085, 6.718, 12.008], [5.014, 1.647, 7.123], [8.698, 8.128, 12.515], [10.141, 2.806, 11.96], [6.356, 9.006, 6.05], [0.539, 3.223, 7.845], [4.599, 8.04, 7.849], [6.12, 2.643, 11.155], [9.527, 4.473, 10.073], [6.512, 6.817, 12.436], [5.016, 5.669, 5.8], [3.93, 6.607, 8.275], [7.487, 9.881, 10.699], [1.227, 7.398, 9.086], [2.619, 4.947, 11.635], [9.648, 1.973, 6.116], [4.716, 5.544, 7.378], [0.993, 1.039, 10.245], [10.43, 6.488, 8.833], [6.643, 5.344, 5.716], [5.637, 10.237, 8.639], [2.336, 6.854, 8.033], [2.965, 3.714, 7.259], [6.07, 1.26, 8.27], [7.508, 3.454, 11.285], [5.359, 7.904, 11.996], [10.417, 3.417, 6.326], [4.815, 8.59, 6.32], [8.686, 9.627, 11.811], [9.85, 0.458, 8.359], [9.956, 9.626, 10.816], [8.713, 0.195, 13.001], [2.373, 2.435, 12.049], [1.773, 7.183, 10.601], [3.967, 4.629, 5.053], [7.546, 1.38, 7.623], [0.984, 8.976, 8.925], [6.737, 2.061, 13.904], [3.644, 0.997, 6.535], [3.87, 9.921, 6.105], [9.304, 4.615, 6.096], [4.751, 3.493, 11.308], [1.226, 3.705, 5.344], [9.048, 5.827, 9.318], [9.026, 3.95, 11.513], [8.76, 9.914, 6.277], [3.258, 1.998, 5.288], [0.199, 10.267, 9.547], [8.943, 0.506, 15.913], [6.031, 2.072, 9.654], [9.347, 5.606, 15.272], [0.796, 0.713, 12.945], [2.073, 2.758, 8.211], [0.893, 0.447, 15.751], [3.218, 9.045, 22.125], [2.516, 1.805, 15.825], [7.448, 2.558, 19.721], [1.465, 7.931, 22.411], [1.384, 7.928, 20.295], [1.9, 10.438, 19.918], [3.713, 0.675, 14.728], [10.251, 9.485, 18.223], [10.029, 1.617, 19.069], [4.503, 2.967, 20.239], [1.71, 5.295, 20.021], [3.229, 1.469, 19.605], [3.184, 8.832, 19.642], [6.722, 0.538, 17.723], [10.216, 0.018, 23.514], [8.465, 4.115, 23.94], [4.964, 4.115, 23.947], [5.923, 7.873, 18.056], [8.467, 1.31, 23.889], [1.468, 9.369, 23.938], [5.577, 9.086, 15.695], [3.044, 1.434, 17.665], [7.998, 6.177, 18.202], [10.215, 9.045, 22.124], [8.464, 9.367, 23.94], [4.965, 6.558, 23.89], [3.217, 5.265, 23.516], [10.213, 1.268, 21.929], [3.218, 0.014, 23.516], [1.462, 6.559, 23.883], [5.992, 5.184, 19.633], [1.462, 1.311, 23.886], [10.245, 10.419, 19.972], [0.053, 6.369, 19.735], [8.272, 10.221, 20.191], [6.716, 0.016, 23.516], [3.218, 3.795, 22.125], [8.464, 2.68, 22.414], [8.632, 7.483, 20.319], [6.712, 3.796, 22.126], [3.217, 1.268, 21.934], [4.966, 9.366, 23.943], [3.686, 4.915, 20.122], [6.71, 6.519, 21.934], [6.493, 0.79, 14.885], [6.713, 9.047, 22.124], [1.626, 2.704, 20.282], [10.215, 6.518, 21.93], [8.464, 7.931, 22.414], [6.714, 5.264, 23.518], [0.347, 4.463, 16.091], [4.796, 7.706, 20.338], [8.981, 7.065, 16.607], [7.053, 6.508, 15.643], [9.932, 1.341, 14.229], [1.468, 4.117, 23.94], [3.217, 6.518, 21.932], [4.969, 1.309, 23.892], [0.703, 2.877, 14.936], [8.467, 6.556, 23.884], [7.538, 4.162, 18.565], [6.731, 7.017, 19.682], [10.217, 3.793, 22.125], [4.966, 7.928, 22.415], [1.467, 2.68, 22.412], [10.216, 5.265, 23.513], [9.588, 4.413, 19.511], [6.708, 0.732, 19.685], [4.654, 0.006, 19.762], [4.965, 2.678, 22.416], [6.714, 1.27, 21.932], [2.847, 8.244, 17.839], [4.34, 9.594, 14.437], [2.078, 7.519, 16.143], [3.536, 3.517, 15.734], [1.053, 3.465, 17.64], [7.19, 10.355, 16.21], [5.241, 9.217, 12.964], [7.511, 4.44, 15.339], [6.103, 4.265, 16.956], [8.043, 8.825, 16.485], [0.111, 8.315, 15.845], [4.372, 4.669, 16.676], [0.123, 6.403, 17.695], [6.05, 3.463, 14.355], [3.61, 4.872, 18.216], [3.038, 8.484, 14.741], [5.761, 7.444, 16.41], [10.228, 9.91, 16.558], [8.303, 2.648, 14.137], [1.759, 5.689, 15.586], [8.626, 3.719, 16.86], [0.313, 3.168, 19.169], [4.355, 6.39, 16.086], [8.789, 5.293, 12.497]]}, "structure_after_r2SCAN": {"cell_angstrom": [10.5, 10.5, 29.0], "elements": "O Si O Si O O O Si O O Si Si O O Si Si O Si O Si O O O O O O Si O O Si Si O Si O O O O O O O O O Si O Si Si Si Si O O O O O O O O Si Si O O O O Si Si O O Si O O O O Si O O Hf O Hf O O O O O O O Hf Hf O Hf O O O O O O O O O O O Hf O Hf O O O Hf Hf O Hf O Hf O O O O Hf O O O O O Hf Hf Hf O Hf O Hf O O O O O Hf Hf O Hf Hf Hf O Hf O Hf O O Ge Zr O O Ge O Zr O O O Ge O O O O Ge Ge O O O Ge O O", "tags": "100110101110011100010110001110011100100000011001011110001000101100111110121121111111111222122111222222212111222122212121222111112221211222211122111111111111111111111111", "positions_angstrom": [[6.127, 1.418, 12.304], [8.084, 5.656, 6.481], [2.458, 1.23, 7.677], [0.844, 1.673, 11.793], [4.04, 6.051, 9.778], [4.621, 7.228, 5.386], [2.596, 3.089, 9.675], [8.967, 0.831, 7.065], [3.933, 7.004, 12.15], [5.574, 8.199, 10.372], [3.078, 3.412, 11.179], [7.81, 8.662, 6.682], [7.625, 8.585, 8.315], [8.22, 6.7, 10.375], [3.044, 6.277, 11.045], [6.561, 9.148, 9.469], [8.011, 5.58, 8.109], [2.859, 3.557, 5.648], [8.404, 7.239, 6.154], [8.07, 6.65, 11.985], [5.014, 1.647, 7.123], [8.703, 8.042, 12.498], [10.051, 2.758, 11.941], [6.356, 9.006, 6.05], [0.539, 3.223, 7.845], [4.599, 8.04, 7.849], [6.056, 2.569, 11.16], [9.446, 4.422, 10.043], [6.499, 6.765, 12.395], [5.016, 5.669, 5.8], [3.93, 6.607, 8.275], [7.424, 9.795, 10.686], [1.229, 7.398, 9.085], [2.526, 4.867, 11.594], [9.648, 1.973, 6.116], [4.716, 5.544, 7.378], [0.93, 0.988, 10.308], [10.43, 6.488, 8.833], [6.643, 5.344, 5.716], [5.637, 10.237, 8.639], [2.336, 6.854, 8.033], [2.965, 3.714, 7.259], [6.07, 1.26, 8.27], [7.435, 3.385, 11.368], [5.318, 7.802, 11.937], [10.417, 3.417, 6.326], [4.815, 8.59, 6.32], [8.63, 9.513, 11.757], [9.85, 0.458, 8.359], [9.898, 9.55, 10.771], [8.575, 0.066, 12.947], [2.27, 2.374, 12.099], [1.78, 7.169, 10.596], [3.967, 4.629, 5.053], [7.546, 1.38, 7.623], [0.984, 8.976, 8.925], [6.541, 1.706, 13.845], [3.644, 0.997, 6.535], [3.87, 9.921, 6.105], [9.304, 4.615, 6.096], [4.677, 3.392, 11.37], [1.226, 3.705, 5.344], [9.049, 5.811, 9.312], [8.96, 3.9, 11.491], [8.76, 9.914, 6.277], [3.258, 1.998, 5.288], [0.172, 10.244, 9.551], [8.662, 0.054, 15.878], [6.009, 2.105, 9.626], [9.005, 5.158, 15.306], [0.655, 0.638, 12.991], [2.073, 2.758, 8.211], [0.618, 0.027, 15.75], [2.789, 8.445, 22.069], [2.216, 1.45, 15.799], [7.066, 2.007, 19.715], [1.037, 7.33, 22.354], [1.003, 7.312, 20.225], [1.488, 9.859, 19.84], [3.458, 0.376, 14.696], [9.855, 8.951, 18.154], [9.635, 1.089, 18.974], [4.047, 2.448, 20.158], [1.247, 4.658, 20.004], [2.821, 0.909, 19.552], [2.78, 8.276, 19.551], [6.36, 0.112, 17.635], [9.787, -0.582, 23.457], [8.036, 3.515, 23.883], [4.535, 3.514, 23.89], [5.539, 7.43, 18.02], [8.039, 0.709, 23.832], [1.039, 8.769, 23.881], [5.271, 8.735, 15.635], [2.708, 0.985, 17.625], [7.617, 5.686, 18.145], [9.786, 8.445, 22.068], [8.036, 8.767, 23.883], [4.536, 5.958, 23.833], [2.788, 4.665, 23.459], [9.784, 0.668, 21.872], [2.789, -0.586, 23.46], [1.034, 5.959, 23.826], [5.669, 4.635, 19.6], [1.033, 0.71, 23.829], [9.83, 9.907, 19.894], [-0.384, 5.814, 19.701], [7.855, 9.665, 20.087], [6.287, -0.584, 23.459], [2.789, 3.195, 22.068], [8.035, 2.079, 22.357], [8.226, 6.926, 20.274], [6.283, 3.196, 22.07], [2.789, 0.668, 21.877], [4.537, 8.766, 23.886], [3.213, 4.416, 20.105], [6.282, 5.919, 21.877], [6.27, 0.395, 14.767], [6.284, 8.447, 22.067], [1.191, 2.086, 20.249], [9.786, 5.917, 21.873], [8.036, 7.33, 22.357], [6.285, 4.664, 23.461], [0.071, 4.161, 16.151], [4.341, 7.084, 20.274], [8.622, 6.648, 16.604], [6.728, 6.12, 15.594], [9.71, 1.048, 14.293], [1.04, 3.517, 23.883], [2.788, 5.918, 21.875], [4.54, 0.709, 23.835], [0.444, 2.548, 15.005], [8.038, 5.956, 23.827], [7.172, 3.63, 18.561], [6.32, 6.478, 19.612], [9.788, 3.193, 22.068], [4.537, 7.328, 22.358], [1.038, 2.079, 22.356], [9.788, 4.665, 23.456], [9.173, 3.868, 19.492], [6.304, 0.194, 19.602], [4.244, -0.558, 19.698], [4.536, 2.078, 22.36], [6.285, 0.67, 21.875], [2.46, 7.869, 17.698], [4.116, 9.326, 14.339], [1.86, 7.194, 15.929], [3.19, 3.178, 15.784], [0.711, 3.009, 17.644], [6.894, 9.954, 16.13], [5.102, 9.102, 12.902], [7.172, 4.017, 15.385], [5.721, 3.875, 16.951], [7.672, 8.393, 16.441], [-0.192, 7.863, 15.791], [4.024, 4.358, 16.682], [-0.278, 5.838, 17.673], [5.765, 3.044, 14.34], [3.251, 4.638, 18.206], [2.813, 8.186, 14.541], [5.46, 7.09, 16.341], [9.943, 9.456, 16.504], [8.067, 2.326, 14.19], [1.456, 5.352, 15.523], [8.237, 3.214, 16.872], [-0.077, 2.644, 19.128], [4.031, 6.053, 16.009], [8.778, 5.242, 12.46]]}, "run_times": ["melt and quench of 2 cells with the learned potential PET-MAD, 64 runs (168 atoms): 2,061 to 5,232 s each on 4 vCPUs (AMD EPYC, Intel Xeon).", "r²SCAN relaxation, 128 runs (168 atoms): 105 to 713 s each on 16 vCPUs (AMD EPYC, Intel Xeon).", "HSE06 single point, 3 runs (168 atoms): 410 to 518 s each on 16 vCPUs (AMD EPYC)."]}